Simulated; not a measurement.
{"formula": "Na4SnO4", "space_group": "Cmcm", "property": "effective masses", "method": {"name": "r²SCAN without spin–orbit coupling or phonons, as the bare bands' conductivity masses, averaged over each edge's carriers at 300 K", "program": "The DFT code and BoltzTraP2 26.3.1", "known_error": "We have no test on bands as narrow as its holes', whose masses depend strongly on the functional, and whose real carriers often hop as small polarons, while in our tests the electrons' masses of 12 semiconductors were 8% off HSE06's."}, "notes": ["A carrier's mass is the harmonic mean over directions.", "The distance to the next band is the least at one k-point, among the states within 0.1 eV of the edge.", "The remaining notes are on the crystal's structure and ground state.", "The gap in r²SCAN is typically 20 to 30% too narrow, by our tests."], "caution": "The crystal's structure or ground state is in some doubt; see the notes after the results.", "values": {"electron_mass_mₑ": 0.41, "electron_masses_by_direction_mₑ": {"along a": 0.4, "along c": 0.42, "along b": 0.42}, "electron_density_of_states_mass_mₑ": 0.41, "effective_density_of_conduction_states_at_300_K_per_cm3": 6.5e+18, "conduction_bottom_at": "Γ", "distance_to_the_next_conduction_band_eV": 2.43, "hole_mass_mₑ": 5.6, "hole_masses_by_direction_mₑ": {"along c": 2.3, "along a": 18, "along b": 24}, "hole_density_of_states_mass_mₑ": 7.1, "effective_density_of_valence_states_at_300_K_per_cm3": 4.8e+20, "valence_top_at": "Γ", "distance_to_the_next_valence_band_eV": 0.03}, "structure": {"cell": {"a": 9.041, "b": 8.612, "c": 6.87}, "sites": [["Na", "8e", 0.1608, 0, 0], ["Na", "8g", 0.1511, 0.2825, 0.25], ["Sn", "4c", 0, 0.6643, 0.25], ["O", "8f", 0, 0.2057, 0.5124], ["O", "8g", 0.1883, 0.5511, 0.25]], "relaxed_in": "r²SCAN", "starting_structure": "a calculated one from the Alexandria database"}, "ground_state": {"method": "r²SCAN", "program": "dft", "energy_above_hull_meV_per_atom": 50, "magnetic_order": "none"}, "notes_on_the_results": {"notes": ["The remaining notes are on the crystal's structure and ground state.", "Another structure of this formula, a measured one (COD 4030179) in space group P-1, lies 24 meV per atom below the crystal."]}, "run_times": {"this_property": ["r²SCAN single point with band energies, 2 runs (18 atoms, 32 k-points): 12 s (bands at 27 k-points) and 14 s (bands at 42 k-points) on 4 vCPUs (Intel Xeon).", "r²SCAN single point with band energies, 4 runs (18 atoms, 32 k-points): from 9 s (bands at 77 k-points) to 17 s (bands at 320 k-points) on 16 vCPUs (Intel Xeon), summing to 55 s.", "BoltzTraP2, band interpolation and Boltzmann transport (18 atoms, 9 bands, 333 irreducible k-points): 14 s on 4 vCPUs (AMD EPYC).", "Together these used 17 vCPU-minutes."]}}